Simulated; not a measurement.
{"formula": "(NH4)2RuCl6", "space_group": "Fm-3m", "property": "a calculation that gave no result", "of": {"calculation": "a calculation of field gradients", "settings": {"element": "Cl", "spin_orbit": false}}, "method": {"name": "a calculation of field gradients, for the crystal as relaxed in r²SCAN+rVV10", "program": "dft"}, "notes": ["The remaining notes are on the crystal's structure and ground state.", "Without a U, the gap in r²SCAN+rVV10 of a compound with moments on an open d shell can be several times too narrow.", "r²SCAN+rVV10 can choose the wrong magnetic order, or give one to a crystal that really has none."], "caution": "The crystal's structure or ground state is in some doubt; see the notes after the results.", "structure": {"cell": {"a": 9.711}, "sites": [["N", "8c", 0.25, 0.25, 0.25], ["H", "32f", 0.3109, 0.3109, 0.3109], ["Ru", "4a", 0, 0, 0], ["Cl", "24e", 0.2404, 0, 0]], "relaxed_in": "r²SCAN+rVV10", "starting_structure": "a calculated one from the Open Quantum Materials Database"}, "ground_state": {"method": "r²SCAN+rVV10", "program": "dft", "energy_above_hull_meV_per_atom": 0, "magnetic_order": "ferromagnetic"}, "notes_on_the_results": {"notes": ["The electrons settled in another state when they were calculated again.", "The remaining notes are on the crystal's structure and ground state.", "A distortion to a lower symmetry strains the crystal by up to 0.5% and shifts atoms by up to 0.01 Å, which is averaged out in the structure that is given.", "The ground state leaves out spin–orbit coupling, which is strong on Ru, and can change or remove the moments, and with them the order and any gap."]}, "run_times": {"this_calculation": ["r²SCAN+rVV10 single point with electric field gradients, 2 runs (17 atoms, 6×6×6 k-mesh, spin-polarised): 17 to 18 s each on 16 vCPUs (AMD EPYC)."]}}